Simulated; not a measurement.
{"formula": "LaPt2Ga", "space_group": "Pnma", "property": "electric field gradients and quadrupole couplings", "method": {"name": "r²SCAN", "program": "dft", "known_error": "These runs use's own PAW data, which differ from the ground state's."}, "notes": ["The gradients are for atoms at rest. Vzz is the tensor's principal value of largest size. A coupling is the size of eQVzz/h, for the isotope's tabulated quadrupole moment Q (Stone, IAEA, INDC(NDS)-0833, 2021). A site's number counts its element's sites in the structure's order.", "Spin–orbit coupling is left out, which can move the gradients at and beside Pt. In our tests it moved some heavy elements' by next to nothing, and Bi's in Bi₂Se₃ by over half."], "caution": "Some of these results are doubtful; see the notes after them.", "structure": {"cell": {"a": 7.293, "b": 4.275, "c": 10.679}, "sites": [["La", "4c", 0.1608, 0.25, 0.1391], ["Pt", "4c", 0.1301, 0.25, 0.8094], ["Pt", "4c", 0.2156, 0.25, 0.438], ["Ga", "4c", 0.4676, 0.25, 0.8947]], "relaxed_in": "r²SCAN", "starting_structure": "a calculated one from the Open Quantum Materials Database"}, "values": {"sites": {"La": {"Vzz_1e21_V_per_m2": -3.15, "asymmetry": 0.56, "isotope": "139La", "quadrupole_coupling_size_MHz": 15.7, "highest_NQR_line_MHz": 3.25}, "Pt1": {"Vzz_1e21_V_per_m2": -32.7, "asymmetry": 0.92, "Vzz_axis": "towards a neighbouring Ga"}, "Pt2": {"Vzz_1e21_V_per_m2": 27.8, "asymmetry": 0.36, "Vzz_axis": "at 84° to its shortest bond (to Ga)"}, "Ga": {"Vzz_1e21_V_per_m2": 4.68, "asymmetry": 0.9, "isotope": "69Ga", "quadrupole_coupling_size_MHz": 19.3, "highest_NQR_line_MHz": 10.9}}}, "ground_state": {"method": "r²SCAN", "program": "dft", "energy_above_hull_meV_per_atom": 0, "magnetic_order": "none"}, "notes_on_the_results": {"notes": ["By Löwdin's projections in the DFT code, Pt1's d orbitals hold 9.05 electrons, and dxy + dx²−y² − (dxz + dyz)/2 − dz² is +0.06, with z along the axis of Vzz; Pt2's d orbitals hold 9.06 electrons, and dxy + dx²−y² − (dxz + dyz)/2 − dz² is −0.10, with z along the axis of Vzz. These counts move charge from anions to cations, so they compare only between sites with like neighbours, and to about 0.03 electron. A positive imbalance makes Vzz more positive, but uneven p orbitals, which aren't counted, often outweigh it.", "The gradient at Pt1 and Pt2 is what is left of large parts that cancel.", "At La and Ga, a coarser mesh of k-points may change the gradient by up to a quarter, or by 0.04 × 10²¹ V/m² where it is small.", "We haven't compared a gradient at Pt1 and Pt2 with measurement, so the known error doesn't cover it.", "Where the asymmetry is near 1, Vzz's sign and axis say little.", "The remaining notes are on the crystal's structure and ground state.", "Learned potentials relaxed some other structures of this formula and put them higher, and DFT didn't calculate them, so one may still be lower."]}, "run_times": {"this_property": ["r²SCAN single point with electric field gradients (16 atoms, 600 k-points): 2.3 min on 4 vCPUs (Intel Xeon).", "r²SCAN single point with electric field gradients on a coarser k-mesh as a check (16 atoms, 270 k-points): 89 s on 4 vCPUs (Intel Xeon).", "r²SCAN single point (16 atoms, 270 k-points): 28 s on 16 vCPUs (Intel Xeon).", "Together these used 23 vCPU-minutes."]}}